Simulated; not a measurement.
{"formula": "BeCdSi2P4", "space_group": "I-4", "property": "surface energy and band edges", "of": {"face": "(1 1 0)", "terminations": ["P, with BeSi at 0.16 Å beneath it as cut", "CdSiP2, with P at 1.74 Å beneath it as cut"]}, "method": {"name": "r²SCAN on a slab, with HSE06 for the band edges that are marked so", "program": "dft", "known_error": "In our tests on ten faces, ionisation energies were on average 0.4 eV off in HSE06 and 0.8 in r²SCAN, and up to 1.1 and 1.7 too low (MgO), and seven faces' affinities 0.3 and 0.4 eV off on average, and up to 0.9 and 1.2; the surface energy is untested."}, "notes": ["The band edges are the crystal's own, and leave out the face's states in the gap, which either side may hold.", "The cut breaks 5.0 Si–P (2.25 to 2.28 Å), 2.5 Be–P (2.23 Å) and 2.5 Cd–P (2.50 Å) bonds per nm², for the two new faces together.", "The slab's two sides differ, so its energy and stress are their means, and any pair of numbers is in the order of the terminations.", "The slab is bare and stoichiometric. A learned potential (PET-OMat) chose its cut and starting positions, from which r²SCAN relaxed it, with its middle held. A reconstruction may have been missed.", "The remaining notes are on the crystal's structure and ground state.", "The gap in r²SCAN is typically 20 to 30% too narrow, by our tests."], "structure": {"cell": {"a": 5.376, "c": 10.466}, "sites": [["Be", "2a", 0, 0, 0], ["Cd", "2c", 0, 0.5, 0.25], ["Si", "2b", 0, 0, 0.5], ["Si", "2d", 0, 0.5, 0.75], ["P", "8g", 0.2257, 0.2668, 0.8856]], "relaxed_in": "r²SCAN", "starting_structure": "a calculated one from the Open Quantum Materials Database", "slab": {"atoms": 40, "thickness_A": 19.0, "surface_cell": {"a": 6.47, "b": 6.47, "gamma": 108.0}}}, "values": {"mean_surface_energy_J_per_m2": 0.92, "ionisation_energy_eV": [5.85, 5.48], "electron_affinity_eV": [4.23, 3.85], "ionisation_energy_hse06_eV": [6.11, 5.72], "electron_affinity_hse06_eV": [4.05, 3.67], "empty_surface_states_below_conduction_bottom_eV": 0.7, "mean_tensile_surface_stress_averaged_over_directions_N_per_m": 0.9, "outer_atoms_move_out_from_slab_middle_A": [{"P": 0.37}, {"P": {"least": -0.01, "greatest": 0.19}, "Cd": -0.27, "Si": -0.48}]}, "ground_state": {"method": "r²SCAN", "program": "dft", "energy_above_hull_meV_per_atom": 48, "magnetic_order": "none"}, "run_times": {"this_property": ["The learned potential PET-OMat, first guess at the structure, which DFT may not use (8 atoms): 11 s on 4 vCPUs (AMD EPYC).", "The learned potential PET-OMat, screening and relaxations of candidate slabs, 4 runs (at most 128 atoms): from 57 s (1 face) to 5.5 min (13 faces) on 16 vCPUs (AMD EPYC), summing to 8.5 min.", "r²SCAN relaxation in a fixed cell, 2 runs (cell with vacuum): 39 s (24 atoms, 9 k-points, 5 steps) and 55 s (32 atoms, 6 k-points, 6 steps) on 4 vCPUs (Intel Xeon).", "r²SCAN single point, 4 runs: from 10 s (8 atoms, 72 k-points) to 46 s (24 atoms, 16 k-points, cell with vacuum) on 4 vCPUs (Intel Xeon), summing to 1.8 min.", "r²SCAN relaxation in a fixed cell, 6 runs (cell with vacuum): from 13 s (48 atoms, 6 k-points, 6 steps) to 2.4 min (64 atoms, 15 k-points, 7 steps) on 16 vCPUs, summing to 5.7 min.", "r²SCAN single point, 24 runs: from 7 s (48 atoms, 6 k-points, cell with vacuum) to 5.2 min (80 atoms, 54 k-points, cell with vacuum) on 16 vCPUs, summing to 19 min.", "r²SCAN single point, 4 runs: from 15 s (8 atoms, 96 k-points) to 41 s (32 atoms, 6 k-points, cell with vacuum) on 4 vCPUs (Intel Xeon), summing to 87 s.", "r²SCAN single point with band energies, 4 runs (cell with vacuum): from 24 s (40 atoms, 16 k-points, bands at 20 k-points) to 2.9 min (64 atoms, 18 k-points, bands at 22 k-points) on 16 vCPUs, summing to 5.9 min.", "r²SCAN single point with band energies, 2 runs (8 atoms, bands at 1 k-point): 6 s (4×4×4 k-mesh) and 7 s (75 k-points) on 4 vCPUs (Intel Xeon).", "HSE06 single point with band energies (8 atoms, 75 k-points, bands at 3 k-points): 10 s on 16 vCPUs (Intel Xeon).", "HSE06 single point, 4 runs (cell with vacuum): from 29 s (24 atoms, 4 k-points) to 2.2 min (48 atoms, 6 k-points) on 16 vCPUs, summing to 4.8 min.", "Together these used 12 vCPU-hours.", "These runs were for 7 cuts of its faces together."]}}